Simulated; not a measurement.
{"formula": "La7RuBr12", "space_group": "R-3", "property": "magnetic ground state among collinear orders", "method": {"name": "r²SCAN+rVV10", "program": "dft", "known_error": "On insulators without a U in our tests, it told rightly whether a magnet has a net moment or is an antiferromagnet in 124 of 135, missed measured ordered moments by 0.4 μB on average, and gave an order to 9 of 22 that really have none. Its competing phases and elements may have used any of our builds. Put on one zero, their energies agreed within 0.13 meV per atom in nine of ten, but about one magnetic run in fifty ended in another state."}, "notes": ["The moments are spins alone, and a site's is that within a sphere whose radius is about 0.4 of its atom's shortest bond.", "A label such as La2 counts that element's sites, in the structure's order."], "caution": "Some of these results are doubtful; see the notes after them.", "values": {"magnetic_order": "antiferromagnetic", "kind_of_order_is_decided_in_this_method": false, "net_moment_μB_per_formula_unit": 0.0, "site_moments_μB": {"La2": [0.11, -0.11], "Ru": [0.25, -0.25]}, "list_of_orders": [{"order": "weak moments", "energy_meV_per_magnetic_atom": -55}, {"order": "the ground state's order", "energy_meV_per_magnetic_atom": -53}, {"order": "parallel spins (0.1 μB on La and 0.1 μB on Ru)", "energy_meV_per_magnetic_atom": -40}, {"order": "parallel spins (0.2 μB on La)", "energy_meV_per_magnetic_atom": 0}]}, "structure": {"cell": {"a": 15.354, "c": 10.181}, "sites": [["La", "3a", 0, 0, 0], ["La", "18f", 0.0418, 0.1634, 0.3346], ["Ru", "3b", 0, 0, 0.5], ["Br", "18f", 0.0273, 0.5883, 0.1611], ["Br", "18f", 0.0496, 0.191, 0.85]], "relaxed_in": "r²SCAN+rVV10", "starting_structure": "a calculated one from the Alexandria database"}, "ground_state": {"method": "r²SCAN+rVV10", "program": "dft", "energy_above_hull_meV_per_atom": 28}, "notes_on_the_results": {"notes": ["Its opposed spins lie so far apart that its lead over parallel ones probably comes from another filling of the orbitals, and not from their coupling, so the kind of order isn't decided.", "By their coarse meshes of k-points, the list's energies can be several meV off.", "Spins are opposed in all of the Ru–Ru pairs at 9.49 Å and in all at 10.18 Å. The spins form alternating (001) layers, 3.4 Å apart.", "This is the lowest state found from 12 collinear starts. The list's distances and energies, per Ru, are from rougher runs with fewer k-points, on the structure relaxed from parallel spins. With the two compared states relaxed and with the full k-points, this state lies 58 meV per Ru below parallel spins. The list leaves out further states, from −23 up. In the list, the states at −40 and 0 are metals.", "In r²SCAN+rVV10, a gap as narrow as this crystal's is often half the real one, or less."]}}